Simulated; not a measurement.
{"material": "amorphous Si₇₁Y₂₀La₉ oxynitride with 32% N", "family": "silicate glasses and oxynitrides", "design": {"base": "Si", "second": "Y", "second_percent": 20, "third": "La", "third_percent": 9, "fourth": null, "fourth_percent": 0, "nitrogen": 32}, "nominal_atomic_percent": {"La": 3.46, "N": 19.69, "O": 41.84, "Si": 27.32, "Y": 7.69}, "method": "One cell of this glass, which learned potentials quenched from the melt and DFT then relaxed. One cell's values scatter about the glass's. Springs kept the hot anions from pairing. So fast a quench leaves more disorder than a real glass has, and the composition may really crystallise or unmix. VASP then calculated the cells in r²SCAN+rVV10 at one k-point, without spin. A cell counts as relaxed if no force is over 0.15 eV/Å. A learned potential proposes how the ions follow a strain or a field, and directions in which it slides are pinned. That can leave one cell's modulus a fifth too high. The moduli are Voigt's averages, an upper bound. Neighbours are counted within 1.32 times the cation's usual distance to its three nearest anions, and their means are over the cations. The mean bond length averages each kind of bond's median. The formation energy is from the elements' crystals and molecules, whose runs had their own cutoff and k-meshes, with no correction. The electrons' responses are plain r²SCAN's. The spectrum is of independent electrons on a finer mesh, with the empty bands raised by HSE06's shift. Tauc's line is fitted where α is 30,000 to 200,000 per cm, and no gap is given where it ends well below the cells' lowest transitions. The index is at 633 nm, from ε∞ in a finite field, with that spectrum's dispersion.", "check_against_measurements": {"summary": "Against measurements on dense films and bulk glasses of oxides and oxynitrides, this method's mean error, and its root-mean-square error in a change, were: density 1% low and 5% (45 cases); Young's modulus 18% low and 21% (29 cases); index 1% high and 3% (34 cases); dielectric constant κ 3% low and 37% (76 cases); Tauc gap 13% low and 23% (31 cases, and 1 with no value). Over amorphous materials of all sorts, they were 1% high and 2% for 50 bond lengths, and 1% high and 13% for 53 coordination numbers. No formation energy or thermal conductivity was compared.", "properties": {"density": {"bar": "met", "least_change_taken_as_resolved": "12%"}, "Young's modulus": {"bar": "missed, with an error in a change of 21% (23% among films), against a bar of 11% and 64% for predicting no change", "least_change_taken_as_resolved": "26%"}, "refractive index": {"bar": "missed, with an error in a change of 4.1% among films, against a bar of 3.5% and 19% for predicting no change", "least_change_taken_as_resolved": "7%"}, "dielectric constant κ": {"bar": "missed, with an error in a change of 37% (45% among films), against a bar of 15% and 90% for predicting no change", "least_change_taken_as_resolved": "45%"}, "Tauc gap": {"bar": "missed, with an error in a change of 23%, against a bar of 9% and 39% for predicting no change", "least_change_taken_as_resolved": "26%"}, "mean bond length": {"bar": "missed, with an error in a change of 2.7% among films, against a bar of 2% and 22% for predicting no change", "least_change_taken_as_resolved": "4%"}, "mean coordination number": {"bar": "missed, with an error in a change of 13% (15% among films), against a bar of 10% and 69% for predicting no change", "least_change_taken_as_resolved": "17%"}}}, "atoms_in_the_cell": {"La": 3, "N": 19, "O": 42, "Si": 27, "Y": 8}, "density_g_per_cm3": 3.642, "youngs_modulus_gpa": 131.776, "mean_coordination": 4.763, "mean_bond_length_angstrom": 1.967, "formation_energy_ev_per_atom": -2.577, "static_dielectric_constant": 9.366, "refractive_index": 1.83, "tauc_gap_ev": 4.729, "bulk_modulus_gpa": 101.309, "shear_modulus_gpa": 51.346, "electronic_dielectric_constant": 3.269, "hse06_gap_between_levels_at_gamma_ev": 4.159, "failures": [], "structure_from_the_learned_potential": {"cubic_cell_side_angstrom": 10.883, "positions_angstrom": {"La": [[10.132, 1.606, 2.682], [6.13, 0.944, 10.754], [4.85, 8.071, 2.066]], "N": [[1.914, 8.263, 7.369], [1.6, 10.738, 9.011], [3.42, 1.68, 10.134], [1.555, 3.86, 10.573], [7.874, 2.574, 9.85], [5.407, 10.23, 6.268], [9.039, 10.193, 2.261], [6.413, 9.728, 1.047], [6.976, 10.398, 8.676], [5.274, 1.666, 8.022], [1.816, 7.799, 10.156], [9.896, 3.191, 0.881], [3.077, 10.111, 0.431], [0.186, 9.636, 0.268], [0.855, 3.739, 3.107], [10.309, 7.794, 2.384], [7.514, 2.076, 1.79], [2.183, 8.296, 2.164], [4.154, 7.2, 8.346]], "O": [[3.259, 3.72, 8.381], [10.267, 3.737, 9.126], [5.778, 3.65, 3.092], [4.251, 10.206, 8.755], [4.439, 9.955, 3.837], [10.528, 4.38, 5.543], [10.457, 9.428, 8.033], [7.873, 4.089, 5.692], [10.299, 5.74, 10.864], [0.846, 6.244, 3.993], [5.029, 7.76, 10.725], [3.224, 3.855, 4.46], [7.171, 4.254, 8.077], [5.976, 5.968, 1.717], [7.997, 8.817, 6.34], [6.247, 5.864, 9.615], [9.214, 2.322, 7.255], [7.049, 6.435, 6.541], [1.421, 10.603, 6.302], [6.003, 1.364, 4.303], [9.969, 0.945, 9.332], [3.616, 5.499, 10.285], [2.622, 2.405, 1.882], [4.847, 5.929, 3.98], [0.958, 1.276, 0.336], [7.036, 10.001, 3.941], [5.366, 3.454, 9.991], [1.208, 0.259, 3.673], [4.973, 1.322, 1.977], [8.504, 7.417, 8.572], [7.596, 4.553, 0.283], [9.71, 6.996, 6.181], [9.33, 5.197, 3.289], [9.959, 10.392, 5.211], [8.851, 8.195, 0.261], [0.855, 8.631, 4.574], [3.531, 4.763, 2.115], [3.131, 6.223, 5.81], [9.357, 2.188, 4.669], [5.241, 4.569, 6.184], [7.531, 7.959, 2.748], [1.685, 5.823, 8.473]], "Si": [[9.292, 2.459, 8.923], [0.922, 7.726, 3.119], [7.439, 9.623, 2.337], [4.779, 6.503, 9.749], [2.494, 3.762, 2.936], [10.767, 4.824, 3.861], [2.508, 7.386, 8.721], [6.136, 2.086, 2.815], [6.796, 4.23, 9.677], [10.712, 4.179, 10.687], [5.547, 0.043, 7.825], [8.26, 3.039, 0.626], [4.35, 2.62, 8.947], [3.14, 10.854, 9.777], [1.142, 9.758, 7.684], [9.251, 3.259, 5.812], [1.905, 8.868, 0.556], [0.347, 0.193, 10.14], [2.498, 4.704, 9.425], [0.66, 10.277, 4.904], [4.077, 5.077, 5.169], [6.783, 4.818, 6.628], [2.189, 2.377, 0.265], [5.692, 10.667, 4.672], [5.089, 5.008, 2.61], [9.842, 9.055, 1.344], [8.33, 7.369, 6.976]], "Y": [[0.951, 6.4, 6.242], [3.127, 0.196, 2.49], [4.101, 8.307, 6.474], [9.029, 8.564, 4.358], [10.437, 7.598, 9.702], [6.952, 8.56, 9.949], [8.765, 10.641, 7.283], [8.468, 6.212, 1.64]]}}, "structure_relaxed_by_dft": {"cubic_cell_side_angstrom": 10.879, "positions_angstrom": {"La": [[10.125, 1.59, 2.687], [6.125, 0.944, 10.751], [4.837, 8.066, 2.053]], "N": [[1.92, 8.273, 7.376], [1.599, 10.742, 9.013], [3.422, 1.685, 10.136], [1.557, 3.863, 10.574], [7.87, 2.583, 9.853], [5.406, 10.231, 6.269], [9.029, 10.19, 2.245], [6.401, 9.724, 1.039], [6.971, 10.384, 8.675], [5.279, 1.667, 8.027], [1.815, 7.802, 10.154], [9.894, 3.192, 0.887], [3.083, 10.113, 0.433], [0.198, 9.637, 0.271], [0.844, 3.727, 3.107], [10.318, 7.798, 2.383], [7.515, 2.061, 1.797], [2.199, 8.295, 2.167], [4.159, 7.183, 8.332]], "O": [[3.259, 3.723, 8.375], [10.27, 3.725, 9.13], [5.763, 3.646, 3.071], [4.252, 10.213, 8.753], [4.436, 9.936, 3.845], [10.523, 4.381, 5.546], [10.449, 9.438, 8.032], [7.868, 4.081, 5.688], [10.295, 5.741, 10.854], [0.852, 6.236, 3.989], [5.015, 7.758, 10.715], [3.227, 3.857, 4.459], [7.175, 4.254, 8.081], [5.959, 5.975, 1.701], [7.983, 8.811, 6.324], [6.255, 5.861, 9.626], [9.213, 2.323, 7.256], [7.033, 6.427, 6.539], [1.419, 10.604, 6.297], [5.986, 1.367, 4.301], [9.96, 0.941, 9.353], [3.615, 5.499, 10.279], [2.631, 2.414, 1.89], [4.867, 5.923, 3.983], [0.962, 1.28, 0.348], [7.034, 10.004, 3.936], [5.364, 3.455, 9.992], [1.206, 0.244, 3.655], [4.974, 1.312, 1.973], [8.492, 7.42, 8.569], [7.586, 4.543, 0.302], [9.698, 6.987, 6.18], [9.325, 5.208, 3.293], [9.956, 10.371, 5.191], [8.858, 8.193, 0.255], [0.878, 8.612, 4.582], [3.512, 4.786, 2.122], [3.137, 6.239, 5.797], [9.36, 2.18, 4.675], [5.235, 4.552, 6.187], [7.523, 7.96, 2.741], [1.673, 5.833, 8.472]], "Si": [[9.286, 2.453, 8.926], [0.933, 7.713, 3.116], [7.435, 9.624, 2.329], [4.781, 6.495, 9.739], [2.482, 3.772, 2.943], [10.761, 4.82, 3.868], [2.514, 7.387, 8.723], [6.136, 2.085, 2.81], [6.8, 4.222, 9.683], [10.712, 4.177, 10.69], [5.548, 0.046, 7.825], [8.261, 3.035, 0.639], [4.349, 2.625, 8.943], [3.142, 10.858, 9.779], [1.144, 9.765, 7.685], [9.254, 3.259, 5.812], [1.913, 8.867, 0.558], [0.352, 0.19, 10.144], [2.492, 4.707, 9.419], [0.666, 10.261, 4.899], [4.079, 5.078, 5.17], [6.778, 4.807, 6.628], [2.194, 2.384, 0.275], [5.693, 10.662, 4.672], [5.082, 5.011, 2.6], [9.848, 9.052, 1.34], [8.315, 7.362, 6.971]], "Y": [[0.95, 6.43, 6.234], [3.133, 0.198, 2.49], [4.105, 8.308, 6.465], [9.022, 8.548, 4.35], [10.432, 7.589, 9.685], [6.943, 8.548, 9.95], [8.75, 10.638, 7.261], [8.469, 6.21, 1.635]]}}, "run_times": ["melt and quench on the learned potential PET-MAD-S 1.6 (with VASP's single points, to correct its pressure), 6 runs (96 to 101 atoms): 3,329 to 4,010 s each on 4 vCPUs (Intel Xeon).", "r²SCAN+rVV10 relaxation in VASP, 6 runs (96 to 101 atoms): 235 to 679 s each on 16 vCPUs (AMD EPYC, Intel Xeon).", "r²SCAN response to a field in VASP, 4 runs (99 to 101 atoms): 1,369 to 2,401 s each on 16 vCPUs (AMD EPYC, Intel Xeon).", "r²SCAN response to a field in VASP (again, by damped steps, as the Born charges had missed their sum rule) (101 atoms): 3,091 s on 16 vCPUs (AMD EPYC).", "r²SCAN+rVV10 force constants in VASP, 4 runs (99 to 101 atoms): 530 to 1,521 s each on 16 vCPUs (AMD EPYC, Intel Xeon).", "r²SCAN+rVV10 elastic constants in VASP, 6 runs (96 to 101 atoms): 715 to 1,298 s each on 16 vCPUs (AMD EPYC, Intel Xeon).", "HSE06 levels in VASP, 4 runs (99 to 101 atoms): 227 to 305 s each on 16 vCPUs (AMD EPYC).", "r²SCAN optical spectrum in VASP, 4 runs (99 to 101 atoms): 486 to 620 s each on 16 vCPUs (Intel Xeon)."]}